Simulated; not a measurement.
{"formula": "Ca2LaSbO6", "space_group": "Pc", "property": "band gap under pressure", "method": {"name": "r²SCAN, from cells of slightly less and more volume with the shape and atoms relaxed, at 0 K", "program": "dft", "known_error": "In our tests of r²SCAN on nine mostly stiff crystals without moments, the gap's dE/d ln V was on average 1.0 eV from the measured one and its dE/dP 7 meV per GPa, though a soft crystal's error per GPa can be many times that."}, "notes": ["The slopes leave out spin–orbit coupling, which can change them.", "The remaining notes are on the crystal's structure and ground state.", "The gap in r²SCAN is typically 20 to 30% too narrow, by our tests."], "values": {"gap_slope_with_pressure_meV_per_GPa": 58.9, "gap_slope_with_log_volume_eV": -7.92, "least_direct_gap_slope_with_log_volume_eV": -7.94, "hydrostatic_bulk_modulus_GPa": 134}, "structure": {"cell": {"a": 5.67, "b": 5.891, "c": 9.947, "beta": 124.74}, "sites": [["Ca", "2a", 0, 0.1965, 0], ["Ca", "2a", 0.2312, 0.2475, 0.7476], ["La", "2a", 0.4639, 0.3012, 0.4945], ["Sb", "2a", 0.7293, 0.249, 0.2456], ["O", "2a", 0.0651, 0.0664, 0.2983], ["O", "2a", 0.3927, 0.4312, 0.1938], ["O", "2a", 0.4859, 0.0288, 0.6801], ["O", "2a", 0.6156, 0.2963, 0.0171], ["O", "2a", 0.8511, 0.1983, 0.4758], ["O", "2a", 0.9708, 0.4693, 0.8123]], "relaxed_in": "r²SCAN", "starting_structure": "a calculated one from the Alexandria database"}, "ground_state": {"method": "r²SCAN", "program": "dft", "energy_above_hull_meV_per_atom": 0, "band_gap_eV": 4.68, "band_gap_with_spin_orbit_eV": 4.68, "magnetic_order": "none"}, "notes_on_the_results": {"notes": ["With 2% less and more volume (steps of 0.02 in ln V), and the shape and atoms relaxed, the pressure changes by +2.82 and −2.56 GPa, which is a bulk modulus of 134 GPa. Each 1% of volume changes a by 0.30%, b by 0.30% and c by 0.38%, and the angles too.", "The r²SCAN gap changes by +159 meV when squeezed and by −157 meV when stretched, so dE/d ln V is −7.92 eV and dE/dP is 58.9 meV per GPa.", "The least direct gap changes by +159 meV when squeezed and by −158 meV when stretched, so its dE/d ln V is −7.94 eV and its dE/dP is 59.0 meV per GPa."]}, "run_times": {"this_property": ["r²SCAN relaxation in a fixed cell, 9 runs (20 atoms, 150 k-points): from 25 s (3 steps) to 76 s (5 steps) on 16 vCPUs, summing to 6.8 min.", "r²SCAN single point with band energies, 3 runs (20 atoms, 36 k-points): from 18 s (bands at 60 k-points) to 29 s (bands at 63 k-points) on 16 vCPUs (Intel Xeon), summing to 70 s.", "Together these used 2.1 vCPU-hours."]}}